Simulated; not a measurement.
{"material": "amorphous Si₀.₆Al₀.₄O₁.₈ on Si", "family": "amorphous insulators on silicon, germanium and other cubic channels", "design": {"channel": "Si", "host": "Si", "guest": "Al", "share": 0.4, "nitrogen": 0}, "what": "one periodic stack of amorphous Si₀.₆Al₀.₄O₁.₈ and Si(001), with two interfaces", "formula": "Al18O97Si115", "method": "A stack is periodic, with two abrupt interfaces on Si(001), and has no native oxide, interlayer, hydrogen or fixed charge. The insulator has just enough extra anions to take the electrons of the faces' cut bonds. The insulator was melted and quenched between the faces by the learned potential PET-MAD, with every mass set to 25 u, under restraints that keep the channel whole, its back bonds free of anions, the anions apart and the film unpolarised. Then r²SCAN relaxed it for up to about eight steps at one k-point, with the channel's inner planes held, and lined up the two sides by the potentials at their atoms. The insulator's edges are medians over 6 cells of the glass alone, which PET-MAD quenched and r²SCAN relaxed. They are from PBE0 with 1/ε∞ of exact exchange, in one snapshot of PET-MAD's zero-point and 300 K vibrations. The channel's edges are HSE06's at r²SCAN's lattice, with the valence edge raised as spin–orbit coupling raises r²SCAN's. The code is our DFT code, but for the channel's lattice and spin–orbit shift and the glass's ε∞, which are VASP's.", "check_against_measurements": {"summary": "This method failed its check, against internal photoemission from one group on 12 channels and photoemission from seven groups on silicon. Between channels, a change in the insulator's conduction edge over the channel's valence edge was 0.68 eV off (root mean square), where 0.5 was allowed and predicting no change gives 0.70. A change of insulator was 0.69 eV off for electrons, against 0.64, and 0.87 for holes, against 0.92. Without silica, both were about twice as far off as predicting no change. Against internal photoemission, the conduction edges of insulators other than silica lay 0.5 eV too low on silicon, on average, and 0.5 eV too high on germanium. Barriers for holes were 0.7 eV too high on average, and Al₂O₃'s and HfO₂'s on silicon 0.9 to 2.3 eV too high. Nine of the alloy channels weren't compared, SiGe among them. The channel's gap, which the barrier for electrons subtracts, is unchecked, as are the density, the permittivity and the bonds.", "properties": {}}, "caveats": ["The potential feels no long-range field, and it sets where the ions near the interface end up, and so the interface's dipole. Melting eight pairs again in r²SCAN moved their mean barriers by up to 0.7 eV, and the standard errors leave that out.", "A stack has a gap if r²SCAN gives it over 0.3 eV at its one k-point. The others are averaged in, and the mean is unsound if they are the majority.", "By our own rule, a cell is partly crystallised if its cations' strongest Bragg peak is over half a perfect crystal's. Glassy ones have 0.15 to 0.4 of it, and some lie between.", "The hybrid's gaps of these glasses can miss those of real films by about 2 eV either way. Silica's is 9.9 eV against a measured 8.9 (Afanas'ev and Stesmans, 2000)."], "against_photoemission": "This very pair wasn't compared. In the check's Si₀.₆Hf₀.₄O₂ on Si, the insulator's conduction edge over the channel's valence edge is 0.28 eV above one group's measured value, and the barrier for holes is 1.22 eV above one group's measured value. In the check's SiO₂ on Si, the insulator's conduction edge over the channel's valence edge is 0.11 eV below the median of 3 series of measurements (whose values span 0.2 eV), and the barrier for holes is 1.13 eV above the median of 5 series of measurements (whose values span 0.5 eV). This design may miss by another amount.", "this_stack": {"electron_barrier_ev": 2.607, "hole_barrier_ev": 4.984, "r2scan_gap_at_one_k_point_ev": 0.751}, "mean_of_all_stacks": {"electron_barrier_ev": 2.548, "hole_barrier_ev": 5.043, "percent_with_a_gap": 90.0}, "partly_crystallised": false, "strongest_bragg_peak_of_the_cations": 0.221, "mean_atom_of_the_channel_faces": {"bonds_to_insulator_anions": 1.938, "bonds_to_insulator_cations": 0.0, "bonds_along_the_face": 0.0, "share_with_under_four_bonds": 0.062}, "largest_force_left_ev_angstrom": 0.228, "quench_ps": 13.8, "structure_from_learned_potential": {"lattice_angstrom": [[10.88, 0.0, 0.0], [0.0, 10.88, 0.0], [0.0, 0.0, 31.453]], "sites_fractional": [["Si", 0.9807, 0.9756, 0.4387], ["Si", 0.2854, 0.2733, 0.4319], ["Si", 0.0359, 0.5188, 0.4356], ["Si", 0.2411, 0.7271, 0.4294], ["Si", 0.5061, 0.0245, 0.44], ["Si", 0.7276, 0.2199, 0.4402], ["Si", 0.4785, 0.475, 0.4142], ["Si", 0.7694, 0.7667, 0.4323], ["Si", 0.1296, 0.3721, 0.3913], ["Si", 0.3813, 0.1257, 0.3894], ["Si", 0.1273, 0.877, 0.3921], ["Si", 0.3721, 0.6288, 0.3819], ["Si", 0.6423, 0.3659, 0.3899], ["Si", 0.8755, 0.1229, 0.3948], ["Si", 0.6185, 0.8786, 0.3941], ["Si", 0.8824, 0.6212, 0.3922], ["Si", 0.9987, 0.2484, 0.349], ["Si", 0.2507, 0.0014, 0.3475], ["Si", 0.0015, 0.7514, 0.3473], ["Si", 0.2458, 0.4937, 0.344], ["Si", 0.5028, 0.2513, 0.3458], ["Si", 0.7485, 0.0001, 0.3487], ["Si", 0.5056, 0.7572, 0.3456], ["Si", 0.7565, 0.502, 0.3471], ["Si", 0.125, 0.125, 0.3027], ["Si", 0.375, 0.375, 0.3027], ["Si", 0.125, 0.625, 0.3027], ["Si", 0.375, 0.875, 0.3027], ["Si", 0.625, 0.125, 0.3027], ["Si", 0.875, 0.375, 0.3027], ["Si", 0.625, 0.625, 0.3027], ["Si", 0.875, 0.875, 0.3027], ["Si", 0.0, 0.0, 0.2594], ["Si", 0.25, 0.25, 0.2594], ["Si", 0.0, 0.5, 0.2594], ["Si", 0.25, 0.75, 0.2594], ["Si", 0.5, 0.0, 0.2594], ["Si", 0.75, 0.25, 0.2594], ["Si", 0.5, 0.5, 0.2594], ["Si", 0.75, 0.75, 0.2594], ["Si", 0.125, 0.375, 0.2162], ["Si", 0.375, 0.125, 0.2162], ["Si", 0.125, 0.875, 0.2162], ["Si", 0.375, 0.625, 0.2162], ["Si", 0.625, 0.375, 0.2162], ["Si", 0.875, 0.125, 0.2162], ["Si", 0.625, 0.875, 0.2162], ["Si", 0.875, 0.625, 0.2162], ["Si", 0.0, 0.25, 0.1729], ["Si", 0.25, 0.0, 0.1729], ["Si", 0.0, 0.75, 0.1729], ["Si", 0.25, 0.5, 0.1729], ["Si", 0.5, 0.25, 0.1729], ["Si", 0.75, 0.0, 0.1729], ["Si", 0.5, 0.75, 0.1729], ["Si", 0.75, 0.5, 0.1729], ["Si", 0.125, 0.125, 0.1297], ["Si", 0.375, 0.375, 0.1297], ["Si", 0.125, 0.625, 0.1297], ["Si", 0.375, 0.875, 0.1297], ["Si", 0.625, 0.125, 0.1297], ["Si", 0.875, 0.375, 0.1297], ["Si", 0.625, 0.625, 0.1297], ["Si", 0.875, 0.875, 0.1297], ["Si", 0.9964, 0.0039, 0.0855], ["Si", 0.2429, 0.2544, 0.0875], ["Si", 0.0076, 0.4954, 0.0871], ["Si", 0.2443, 0.7504, 0.0865], ["Si", 0.5054, 0.9972, 0.0875], ["Si", 0.748, 0.2485, 0.0864], ["Si", 0.4987, 0.5044, 0.0868], ["Si", 0.743, 0.7517, 0.0873], ["Si", 0.1241, 0.3721, 0.0388], ["Si", 0.3761, 0.1288, 0.051], ["Si", 0.1203, 0.8766, 0.043], ["Si", 0.3649, 0.621, 0.0438], ["Si", 0.6239, 0.3771, 0.0454], ["Si", 0.8688, 0.1264, 0.0404], ["Si", 0.6157, 0.8673, 0.0403], ["Si", 0.8736, 0.6212, 0.0505], ["Si", 0.9774, 0.2666, 0.9963], ["Si", 0.2718, 0.9925, 0.0082], ["Si", 0.9665, 0.7644, 0.0072], ["Si", 0.2731, 0.4766, 0.9964], ["Si", 0.4761, 0.2687, 0.007], ["Si", 0.7632, 0.9739, 0.0002], ["Si", 0.4563, 0.7662, 0.9999], ["Si", 0.7766, 0.479, 0.0067], ["Si", 0.7142, 0.5405, 0.9185], ["O", 0.4531, 0.9803, 0.8306], ["O", 0.115, 0.4327, 0.8868], ["O", 0.2646, 0.2231, 0.4798], ["O", 0.8444, 0.4434, 0.543], ["Si", 0.5602, 0.948, 0.5714], ["O", 0.2103, 0.1744, 0.8924], ["O", 0.8463, 0.6003, 0.7519], ["Al", 0.884, 0.7374, 0.7308], ["O", 0.8507, 0.5814, 0.9025], ["Al", 0.7672, 0.0129, 0.7618], ["O", 0.8611, 0.1253, 0.787], ["Si", 0.1904, 0.5516, 0.9007], ["O", 0.276, 0.3758, 0.7479], ["O", 0.0848, 0.1492, 0.6263], ["O", 0.0247, 0.1176, 0.717], ["O", 0.4683, 0.7685, 0.6925], ["O", 0.8979, 0.8176, 0.9011], ["O", 0.6839, 0.261, 0.5566], ["O", 0.3714, 0.6349, 0.5373], ["Al", 0.7484, 0.7874, 0.5291], ["Si", 0.1386, 0.1092, 0.9317], ["Al", 0.217, 0.2072, 0.6588], ["Si", 0.7159, 0.2777, 0.888], ["O", 0.377, 0.223, 0.6701], ["O", 0.6822, 0.9298, 0.5444], ["O", 0.0307, 0.199, 0.9527], ["O", 0.3332, 0.7713, 0.4652], ["O", 0.2623, 0.4253, 0.523], ["O", 0.1696, 0.3551, 0.6548], ["O", 0.379, 0.3707, 0.987], ["O", 0.6299, 0.1641, 0.889], ["O", 0.8555, 0.8941, 0.7375], ["O", 0.7745, 0.1061, 0.7143], ["O", 0.5714, 0.5656, 0.7379], ["Si", 0.4748, 0.3402, 0.6643], ["O", 0.3649, 0.8838, 0.9932], ["O", 0.4813, 0.7753, 0.7858], ["Si", 0.372, 0.295, 0.7756], ["O", 0.0602, 0.2416, 0.8322], ["Si", 0.0332, 0.9021, 0.5298], ["O", 0.1241, 0.5558, 0.7279], ["O", 0.3832, 0.9629, 0.7493], ["O", 0.7169, 0.4005, 0.7715], ["O", 0.4196, 0.1804, 0.7486], ["O", 0.9232, 0.2131, 0.5479], ["Al", 0.0049, 0.9198, 0.8744], ["O", 0.4728, 0.7, 0.955], ["O", 0.2423, 0.0782, 0.6975], ["O", 0.4563, 0.6716, 0.6114], ["O", 0.4437, 0.2804, 0.5393], ["Si", 0.5055, 0.9091, 0.8718], ["O", 0.6272, 0.6927, 0.5523], ["O", 0.6906, 0.3905, 0.9169], ["O", 0.2381, 0.6785, 0.6701], ["O", 0.1398, 0.6256, 0.4446], ["O", 0.8698, 0.8716, 0.9917], ["Si", 0.2224, 0.51, 0.762], ["O", 0.6026, 0.5926, 0.8922], ["O", 0.8733, 0.8731, 0.4379], ["O", 0.322, 0.5895, 0.8771], ["O", 0.4239, 0.9933, 0.481], ["Al", 0.0619, 0.2244, 0.5736], ["O", 0.1665, 0.4951, 0.8082], ["O", 0.876, 0.0074, 0.638], ["O", 0.2525, 0.5225, 0.6008], ["O", 0.2296, 0.5376, 0.9512], ["O", 0.216, 0.2095, 0.5597], ["Si", 0.4856, 0.7034, 0.5634], ["Al", 0.7785, 0.9363, 0.8991], ["Al", 0.4655, 0.6799, 0.7383], ["O", 0.5718, 0.3395, 0.7045], ["O", 0.5594, 0.8864, 0.618], ["Al", 0.4585, 0.6509, 0.9036], ["O", 0.1115, 0.6016, 0.5416], ["O", 0.7254, 0.7264, 0.4781], ["O", 0.7836, 0.2803, 0.4822], ["Al", 0.3523, 0.6001, 0.6424], ["Si", 0.5453, 0.8765, 0.6688], ["O", 0.388, 0.3853, 0.4403], ["Si", 0.3001, 0.2815, 0.5261], ["Si", 0.1969, 0.1746, 0.8411], ["O", 0.5353, 0.3091, 0.6183], ["O", 0.545, 0.1866, 0.972], ["O", 0.4905, 0.3784, 0.7854], ["O", 0.5204, 0.089, 0.5779], ["O", 0.0442, 0.5539, 0.6456], ["O", 0.0894, 0.9382, 0.663], ["O", 0.8749, 0.3767, 0.9861], ["O", 0.4418, 0.7729, 0.8675], ["Si", 0.1122, 0.0025, 0.7088], ["Al", 0.0551, 0.4154, 0.8354], ["O", 0.4893, 0.0136, 0.6812], ["O", 0.0109, 0.9979, 0.4887], ["Si", 0.1456, 0.9055, 0.8002], ["Al", 0.3575, 0.7058, 0.8202], ["Si", 0.0168, 0.0098, 0.6246], ["O", 0.1295, 0.9143, 0.749], ["O", 0.9164, 0.4574, 0.8146], ["Al", 0.898, 0.1999, 0.7345], ["O", 0.2341, 0.0849, 0.9698], ["O", 0.0163, 0.8732, 0.8227], ["Al", 0.3313, 0.8785, 0.506], ["Al", 0.9135, 0.1617, 0.8368], ["O", 0.653, 0.8911, 0.8717], ["O", 0.9894, 0.6828, 0.9646], ["O", 0.3368, 0.611, 0.7701], ["Si", 0.25, 0.5547, 0.5474], ["O", 0.0032, 0.4558, 0.4797], ["O", 0.7143, 0.5643, 0.9693], ["O", 0.1789, 0.0403, 0.8211], ["O", 0.0911, 0.9782, 0.9151], ["Si", 0.9551, 0.6811, 0.9149], ["O", 0.1787, 0.8696, 0.5241], ["O", 0.9227, 0.3551, 0.7381], ["O", 0.6247, 0.971, 0.7757], ["O", 0.2396, 0.8056, 0.8158], ["O", 0.4692, 0.9777, 0.9152], ["O", 0.4452, 0.8546, 0.5501], ["Si", 0.1034, 0.636, 0.6844], ["Si", 0.5476, 0.2355, 0.5732], ["O", 0.8378, 0.278, 0.8634], ["Si", 0.8554, 0.4584, 0.7679], ["O", 0.6163, 0.1243, 0.4521], ["Al", 0.5724, 0.0833, 0.9333], ["Si", 0.5877, 0.4232, 0.7477], ["O", 0.9158, 0.8095, 0.5331], ["Si", 0.487, 0.9283, 0.7835], ["O", 0.0894, 0.6658, 0.8931], ["O", 0.4086, 0.471, 0.6673], ["Si", 0.1258, 0.4538, 0.6213], ["Si", 0.8103, 0.3017, 0.5334], ["Al", 0.8015, 0.9711, 0.6837], ["O", 0.8845, 0.0343, 0.8715], ["O", 0.7184, 0.0027, 0.9486], ["O", 0.0364, 0.9791, 0.5754], ["O", 0.3062, 0.2504, 0.8197], ["O", 0.6854, 0.8655, 0.685], ["O", 0.0561, 0.3917, 0.5809], ["Al", 0.9951, 0.4898, 0.5338], ["O", 0.9998, 0.7349, 0.6953], ["Si", 0.3922, 0.0764, 0.7131]]}, "structure_after_r2scan": {"lattice_angstrom": [[10.88, 0.0, 0.0], [0.0, 10.88, 0.0], [0.0, 0.0, 31.453]], "sites_fractional": [["Si", 0.9813, 0.9756, 0.4355], ["Si", 0.2848, 0.2727, 0.4279], ["Si", 0.0357, 0.5216, 0.4332], ["Si", 0.2429, 0.7255, 0.4266], ["Si", 0.5077, 0.0249, 0.4362], ["Si", 0.7283, 0.2192, 0.4377], ["Si", 0.478, 0.4739, 0.412], ["Si", 0.7702, 0.7674, 0.4286], ["Si", 0.1273, 0.3726, 0.3902], ["Si", 0.382, 0.1254, 0.3869], ["Si", 0.1296, 0.8777, 0.3911], ["Si", 0.3734, 0.6279, 0.3797], ["Si", 0.6448, 0.3677, 0.3895], ["Si", 0.8762, 0.1239, 0.3934], ["Si", 0.6183, 0.8785, 0.3926], ["Si", 0.8834, 0.622, 0.3906], ["Si", 0.9981, 0.2488, 0.3477], ["Si", 0.2508, 0.0009, 0.3462], ["Si", 0.0029, 0.7522, 0.3465], ["Si", 0.2451, 0.4923, 0.3431], ["Si", 0.504, 0.2532, 0.345], ["Si", 0.7487, 0.0003, 0.3477], ["Si", 0.5062, 0.7575, 0.3444], ["Si", 0.7573, 0.5029, 0.3462], ["Si", 0.125, 0.125, 0.3027], ["Si", 0.375, 0.375, 0.3027], ["Si", 0.125, 0.625, 0.3027], ["Si", 0.375, 0.875, 0.3027], ["Si", 0.625, 0.125, 0.3027], ["Si", 0.875, 0.375, 0.3027], ["Si", 0.625, 0.625, 0.3027], ["Si", 0.875, 0.875, 0.3027], ["Si", 0.0, 0.0, 0.2594], ["Si", 0.25, 0.25, 0.2594], ["Si", 0.0, 0.5, 0.2594], ["Si", 0.25, 0.75, 0.2594], ["Si", 0.5, 0.0, 0.2594], ["Si", 0.75, 0.25, 0.2594], ["Si", 0.5, 0.5, 0.2594], ["Si", 0.75, 0.75, 0.2594], ["Si", 0.125, 0.375, 0.2162], ["Si", 0.375, 0.125, 0.2162], ["Si", 0.125, 0.875, 0.2162], ["Si", 0.375, 0.625, 0.2162], ["Si", 0.625, 0.375, 0.2162], ["Si", 0.875, 0.125, 0.2162], ["Si", 0.625, 0.875, 0.2162], ["Si", 0.875, 0.625, 0.2162], ["Si", 0.0, 0.25, 0.1729], ["Si", 0.25, 0.0, 0.1729], ["Si", 0.0, 0.75, 0.1729], ["Si", 0.25, 0.5, 0.1729], ["Si", 0.5, 0.25, 0.1729], ["Si", 0.75, 0.0, 0.1729], ["Si", 0.5, 0.75, 0.1729], ["Si", 0.75, 0.5, 0.1729], ["Si", 0.125, 0.125, 0.1297], ["Si", 0.375, 0.375, 0.1297], ["Si", 0.125, 0.625, 0.1297], ["Si", 0.375, 0.875, 0.1297], ["Si", 0.625, 0.125, 0.1297], ["Si", 0.875, 0.375, 0.1297], ["Si", 0.625, 0.625, 0.1297], ["Si", 0.875, 0.875, 0.1297], ["Si", 0.997, 0.0033, 0.0852], ["Si", 0.2438, 0.2533, 0.0879], ["Si", 0.0047, 0.4975, 0.0872], ["Si", 0.2454, 0.7507, 0.0859], ["Si", 0.5045, 0.9985, 0.0874], ["Si", 0.748, 0.2491, 0.0859], ["Si", 0.4995, 0.5044, 0.0862], ["Si", 0.7424, 0.7524, 0.0868], ["Si", 0.1237, 0.3726, 0.0406], ["Si", 0.3768, 0.13, 0.0503], ["Si", 0.1213, 0.8776, 0.0418], ["Si", 0.3687, 0.6245, 0.0425], ["Si", 0.6238, 0.3767, 0.0437], ["Si", 0.8709, 0.1277, 0.0396], ["Si", 0.6157, 0.8709, 0.0395], ["Si", 0.8712, 0.6216, 0.049], ["Si", 0.981, 0.2689, 0.9964], ["Si", 0.274, 0.9942, 0.007], ["Si", 0.9647, 0.767, 0.0066], ["Si", 0.2699, 0.4774, 0.9988], ["Si", 0.4727, 0.2709, 0.0052], ["Si", 0.7646, 0.9769, 0.9993], ["Si", 0.4596, 0.7711, 0.9978], ["Si", 0.7776, 0.4771, 0.0045], ["Si", 0.7222, 0.5391, 0.9139], ["O", 0.4777, 0.9804, 0.8258], ["O", 0.1159, 0.4433, 0.8855], ["O", 0.2649, 0.2209, 0.4757], ["O", 0.8431, 0.441, 0.5413], ["Si", 0.5583, 0.9477, 0.5657], ["O", 0.2203, 0.1872, 0.8919], ["O", 0.8613, 0.6019, 0.7464], ["Al", 0.9007, 0.7378, 0.7258], ["O", 0.8528, 0.5968, 0.8982], ["Al", 0.8009, 0.0198, 0.7564], ["O", 0.9127, 0.1188, 0.7792], ["Si", 0.191, 0.5571, 0.9046], ["O", 0.2917, 0.3929, 0.7471], ["O", 0.0855, 0.1487, 0.6219], ["O", 0.0829, 0.1488, 0.7074], ["O", 0.4806, 0.7819, 0.6879], ["O", 0.907, 0.8301, 0.8995], ["O", 0.6808, 0.2602, 0.5544], ["O", 0.3715, 0.6318, 0.5334], ["Al", 0.7493, 0.7868, 0.5249], ["Si", 0.1472, 0.1207, 0.9312], ["Al", 0.2016, 0.2034, 0.6633], ["Si", 0.7163, 0.2759, 0.8772], ["O", 0.371, 0.2233, 0.6722], ["O", 0.6814, 0.9289, 0.5394], ["O", 0.0378, 0.208, 0.9517], ["O", 0.3401, 0.7667, 0.4615], ["O", 0.257, 0.426, 0.5173], ["O", 0.1742, 0.3523, 0.651], ["O", 0.3747, 0.3734, 0.9858], ["O", 0.6323, 0.165, 0.887], ["O", 0.8694, 0.8926, 0.731], ["O", 0.8199, 0.1099, 0.7081], ["O", 0.5785, 0.565, 0.731], ["Si", 0.4722, 0.3356, 0.6614], ["O", 0.3656, 0.8868, 0.9896], ["O", 0.5122, 0.7868, 0.7786], ["Si", 0.3818, 0.3045, 0.7744], ["O", 0.0688, 0.2557, 0.8319], ["Si", 0.0355, 0.899, 0.5253], ["O", 0.1409, 0.5672, 0.7252], ["O", 0.4132, 0.9702, 0.7439], ["O", 0.7335, 0.402, 0.7616], ["O", 0.4096, 0.1841, 0.7476], ["O", 0.922, 0.2112, 0.5461], ["Al", 0.0131, 0.9306, 0.8736], ["O", 0.4857, 0.7127, 0.9519], ["O", 0.2681, 0.0471, 0.687], ["O", 0.4624, 0.6684, 0.6068], ["O", 0.4418, 0.2873, 0.5351], ["Si", 0.5207, 0.9079, 0.8683], ["O", 0.6286, 0.6912, 0.5476], ["O", 0.7241, 0.389, 0.9069], ["O", 0.2493, 0.6805, 0.6639], ["O", 0.1398, 0.6274, 0.4429], ["O", 0.8691, 0.8735, 0.989], ["Si", 0.2373, 0.5264, 0.7607], ["O", 0.6034, 0.5833, 0.8895], ["O", 0.8731, 0.8741, 0.4353], ["O", 0.326, 0.5862, 0.8856], ["O", 0.4245, 0.9917, 0.4769], ["Al", 0.0631, 0.2259, 0.5702], ["O", 0.177, 0.5139, 0.8063], ["O", 0.8752, 0.009, 0.629], ["O", 0.2566, 0.5174, 0.5962], ["O", 0.2112, 0.5379, 0.9558], ["O", 0.2141, 0.2102, 0.5546], ["Si", 0.4868, 0.7006, 0.5586], ["Al", 0.7866, 0.9474, 0.898], ["Al", 0.4846, 0.6891, 0.7322], ["O", 0.5745, 0.3355, 0.7], ["O", 0.5564, 0.893, 0.6133], ["Al", 0.4644, 0.652, 0.9022], ["O", 0.1098, 0.6017, 0.5395], ["O", 0.7258, 0.725, 0.4743], ["O", 0.7834, 0.2784, 0.4803], ["Al", 0.3578, 0.5949, 0.6365], ["Si", 0.557, 0.8899, 0.6642], ["O", 0.3867, 0.3842, 0.4371], ["Si", 0.298, 0.2828, 0.5215], ["Si", 0.2074, 0.1915, 0.8409], ["O", 0.5255, 0.2971, 0.6153], ["O", 0.5347, 0.1928, 0.9676], ["O", 0.5092, 0.3776, 0.7815], ["O", 0.5128, 0.0875, 0.5694], ["O", 0.0537, 0.553, 0.6429], ["O", 0.0772, 0.9427, 0.6613], ["O", 0.8783, 0.3769, 0.9845], ["O", 0.4559, 0.77, 0.8618], ["Si", 0.1338, 0.0029, 0.7035], ["Al", 0.0657, 0.4322, 0.8334], ["O", 0.5156, 0.0319, 0.6775], ["O", 0.0113, 0.9989, 0.4856], ["Si", 0.1603, 0.9249, 0.7984], ["Al", 0.3831, 0.7334, 0.8111], ["Si", 0.018, 0.0114, 0.6191], ["O", 0.1336, 0.9316, 0.7473], ["O", 0.9265, 0.4645, 0.8107], ["Al", 0.9396, 0.206, 0.729], ["O", 0.2419, 0.0902, 0.9687], ["O", 0.0345, 0.8885, 0.822], ["Al", 0.333, 0.8765, 0.5012], ["Al", 0.9267, 0.1675, 0.8314], ["O", 0.6676, 0.8895, 0.8696], ["O", 0.985, 0.6863, 0.9634], ["O", 0.3537, 0.628, 0.7662], ["Si", 0.2484, 0.5533, 0.543], ["O", 0.9986, 0.4602, 0.4773], ["O", 0.7172, 0.5542, 0.9648], ["O", 0.1966, 0.0602, 0.8175], ["O", 0.1005, 0.9919, 0.9125], ["Si", 0.9583, 0.6912, 0.9136], ["O", 0.1794, 0.8638, 0.5176], ["O", 0.9491, 0.361, 0.7352], ["O", 0.6541, 0.9924, 0.7709], ["O", 0.2599, 0.8257, 0.8095], ["O", 0.4765, 0.9773, 0.9103], ["O", 0.4457, 0.851, 0.5455], ["Si", 0.117, 0.6372, 0.6801], ["Si", 0.5423, 0.2337, 0.5687], ["O", 0.8075, 0.2675, 0.84], ["Si", 0.8712, 0.4611, 0.7633], ["O", 0.6168, 0.1241, 0.4495], ["Al", 0.5728, 0.0862, 0.9316], ["Si", 0.599, 0.4233, 0.7418], ["O", 0.9163, 0.8085, 0.529], ["Si", 0.5181, 0.9413, 0.7779], ["O", 0.0946, 0.6745, 0.8936], ["O", 0.4112, 0.4683, 0.6628], ["Si", 0.1306, 0.451, 0.6177], ["Si", 0.8087, 0.2994, 0.5315], ["Al", 0.8172, 0.9723, 0.6773], ["O", 0.8924, 0.0465, 0.8688], ["O", 0.7214, 0.0098, 0.9472], ["O", 0.0466, 0.9724, 0.5715], ["O", 0.3159, 0.2708, 0.8197], ["O", 0.6982, 0.872, 0.6779], ["O", 0.0564, 0.392, 0.5779], ["Al", 0.9927, 0.4902, 0.5314], ["O", 0.0139, 0.7369, 0.6898], ["Si", 0.4068, 0.0862, 0.7076]]}, "definitions": "The barrier for holes is the channel's valence edge less the insulator's, and that for electrons is the insulator's conduction edge less the channel's. By our own rule, the glass's valence edge passes over one filled level for every 20 anions, which in oxides usually puts it 0.2 to 0.7 eV under the highest, and with nitrogen can put it further. Its conduction edge passes over up to as many empty levels that are spread over fewer than ten atoms.", "run_times": ["r²SCAN and HSE06 on the channel's crystal in our DFT code (8 atoms): 26 s on 16 vCPUs (Intel Xeon).", "melt, quench and vibrations of the glass with PET-MAD, 6 runs (112 atoms): 2,626 to 3,510 s each on 4 vCPUs (AMD EPYC).", "r²SCAN relaxation of the glass in our DFT code, 6 runs (112 atoms): 91 to 248 s each on 16 vCPUs (AMD EPYC, Intel Xeon).", "levels of the glass in our DFT code, once with HSE06 and twice with dielectric-dependent PBE0, 6 runs (112 atoms): 170 to 353 s each on 16 vCPUs (AMD EPYC, Intel Xeon).", "melt and quench of the insulator on the channel with PET-MAD, 10 runs (230 atoms): 615 to 1,638 s each on 16 vCPUs (AMD EPYC, Intel Xeon).", "r²SCAN relaxation of the stack in our DFT code, 10 runs (230 atoms): 95 to 227 s each on 16 vCPUs (AMD EPYC, Intel Xeon)."]}